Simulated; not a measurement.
{"material": "amorphous SiO₂/largely crystalline HfO₂ with an oxide layer of 75% Zr and 25% La", "family": "dipole layers between amorphous silica and largely crystalline hafnia", "design": {"dopant": "La", "codopant": "Zr", "share": 75}, "added_cations_1e14_per_cm2": {"La": 1.81, "Zr": 5.44}, "method": "Learned potentials made this structure. NEP89 quenched the two films, and PET-MAD relaxed them, and then, with every mass set to 25 u, melted the middle of the stack at 5000 K, held it at 3200 K for 4.5 ps, cooled it to 1400 K in 9 ps and then to 100 K, and relaxed it. r²SCAN at 500 eV (PAW, Γ point, dipole correction) then relaxed it for up to 12 steps, towards 0.12 eV/Å. Atoms tagged 0 stayed where the potentials put them, and those tagged 2 moved as one body. The undoped stacks' and crystalline oxides' values were calculated beforehand in the DFT code, with the same PAW files. A threshold shift is the vacuum step of a blank, which is the same stack with a layer of HfO₂, less this stack's.", "check_against_measurements": "This method missed its check: for six elements, differences between mean shifts were 0.32 V off, where 0.25 was allowed and predicting no change gives 0.44. That supports a large change's direction, and not its size. The other quantities are unchecked. No measured shift was compared for Zr.", "limits": "There is no silicon channel, gate metal or fixed charge, and the layer was put at the interface by hand. The potentials have no explicit long-range electrostatics. PET-MAD's energies favour large dipoles more than r²SCAN's do, so it probably exaggerates differences between layers. The slab's free faces can set its gap. The melt's height is fixed by an assumed volume for each oxide, which the added thickness mostly repeats.", "note": "This is one small glass. Its step scatters from glass to glass by 0.6 to 1.2 V, depending on the layer, so only the mean of many is a prediction. A state's shares are as the DFT code divides it among the atoms, and another division would give other shares.", "zero_of_the_shifts": "The blank only adds HfO₂ to HfO₂, which should shift nothing, yet its vacuum step lies 0.26 ± 0.05 V from that of the stack with no layer, for an unknown cause. So the zero of these shifts is unsure by about that much, and those from the blank were mostly more negative than the measured ones. This layer's mean shift is negative from the blank and positive from the stack with no layer, so the calculation doesn't show which way it moves a threshold.", "threshold_shift_of_all_cells_V": {"mean": -0.254, "standard_error": 0.067, "cells": 128, "mean_from_the_stack_with_no_layer": 0.01}, "r2SCAN": {"vacuum_step_hafnia_less_silica_eV": -1.279, "slab_gap_eV": 4.397, "highest_filled_state_shares": {"O": 0.95, "Si": 0.02, "Hf": 0.0, "La": 0.01, "Zr": 0.01}, "lowest_empty_state_shares": {"O": 0.36, "Si": 0.01, "Hf": 0.14, "La": 0.04, "Zr": 0.45}, "threshold_shift_V": 0.133, "largest_force_left_eV_per_angstrom": 0.083, "dopants": {"La": {"effective_coordination_number": 5.13, "oxygen_bond_angstrom": 2.414, "share_of_its_oxygens_on_Si": 0.27, "share_of_its_oxygens_on_Hf": 0.55}, "Zr": {"effective_coordination_number": 5.24, "oxygen_bond_angstrom": 2.076, "share_of_its_oxygens_on_Si": 0.24, "share_of_its_oxygens_on_Hf": 0.56}}, "Si_O_Si_bridges": 44, "oxygens_on_one_Si": 8, "O_O_bonds": 0}, "structure_from_the_learned_potentials": {"cell_angstrom": [10.5, 10.5, 29.0], "elements": "O O O O O O O O O Si O O Si Si O Si Si Si O O O O O O O Si O O O O O Si O O O O O O O O O O Si Si Si O Si O O O Si O O O Si Si O O Si Si Si O Si O Si Si O O Si O Si Si O Hf O O Hf Hf Hf O O Hf Hf O O O O Hf O O O O Hf Hf Hf Hf Hf O O O O Hf Hf O O O Hf O Hf O O O Hf Hf O O Hf O O Hf O Hf O O O Hf Hf O O O O O O Hf O O O O O O O O O O La O O O O Zr Zr La Zr O O O Zr O O O Zr O O O O Zr O", "tags": "01101110110101000101001000100111001000011100110111111101000100000100111121112212122111121122111111222112222212221121222222121221111122122212111111111111111111111111111", "positions_angstrom": [[2.528, 2.356, 7.619], [2.79, 8.04, 10.63], [9.043, 10.048, 10.79], [9.384, 2.866, 5.346], [2.484, 2.187, 12.135], [0.462, 3.863, 11.586], [9.666, 9.872, 13.48], [5.701, 1.542, 8.004], [4.115, 2.015, 10.084], [1.543, 7.495, 9.79], [9.777, 0.232, 5.616], [1.222, 6.044, 10.447], [1.121, 2.605, 8.393], [9.217, 0.32, 12.205], [4.651, 5.591, 5.076], [5.046, 5.304, 8.231], [5.757, 1.38, 6.392], [9.193, 9.005, 9.548], [10.267, 6.33, 7.432], [7.807, 1.067, 12.538], [6.161, 8.542, 7.734], [0.676, 4.146, 8.236], [5.234, 8.501, 18.263], [8.3, 8.687, 6.064], [2.06, 7.514, 8.217], [2.782, 2.344, 6.0], [3.376, 10.346, 11.391], [6.246, 7.569, 5.291], [6.214, 5.723, 7.199], [9.424, 6.971, 14.694], [0.095, 8.236, 9.879], [10.412, 5.267, 11.015], [2.756, 3.814, 5.313], [6.211, 10.37, 5.917], [6.699, 2.089, 10.397], [10.495, 1.789, 7.552], [9.468, 9.701, 8.07], [2.093, 6.323, 5.907], [4.251, 1.66, 5.778], [5.315, 8.989, 10.137], [1.173, 2.025, 9.875], [7.816, 8.067, 9.593], [6.706, 8.83, 6.237], [8.045, 3.649, 5.933], [4.054, 8.895, 11.17], [6.635, 3.521, 12.698], [3.29, 5.213, 5.895], [6.95, 5.139, 16.514], [10.418, 1.398, 12.095], [5.288, 6.574, 9.281], [3.78, 1.387, 11.537], [5.469, 3.986, 9.046], [9.092, 1.012, 15.379], [9.678, 5.966, 12.264], [1.117, 7.121, 6.946], [6.62, 2.08, 12.033], [1.428, 1.684, 5.352], [7.371, 4.934, 5.104], [9.78, 4.975, 8.198], [1.016, 2.364, 11.447], [6.162, 5.963, 5.594], [6.855, 2.518, 5.956], [9.676, 9.382, 6.5], [8.59, 4.231, 7.373], [10.389, 1.69, 5.92], [6.187, 7.973, 9.223], [3.717, 4.89, 7.425], [0.492, 8.458, 6.254], [10.183, 10.394, 14.976], [9.364, 5.16, 9.757], [5.503, 2.407, 9.348], [8.763, 5.936, 13.606], [3.513, 9.096, 23.924], [3.602, 4.373, 18.546], [0.02, 0.309, 20.225], [5.33, 5.816, 18.475], [1.764, 2.696, 23.493], [1.765, 7.945, 23.491], [0.193, 4.185, 17.945], [7.016, 6.655, 23.86], [3.545, 2.806, 20.034], [3.513, 5.281, 22.393], [5.264, 7.944, 23.492], [10.356, 9.224, 16.128], [8.612, 3.097, 17.79], [7.114, 2.769, 19.925], [7.049, 5.493, 20.292], [0.018, 0.031, 22.392], [8.634, 8.141, 18.057], [10.476, 5.594, 20.285], [0.012, 3.846, 23.917], [5.263, 9.411, 22.104], [1.844, 1.649, 19.715], [5.294, 1.684, 19.676], [5.143, 7.145, 19.943], [10.376, 9.516, 18.462], [6.988, 4.339, 18.558], [8.732, 0.253, 18.317], [0.015, 6.657, 23.86], [3.516, 1.406, 23.866], [1.765, 4.16, 22.102], [7.039, 9.52, 18.615], [3.215, 9.361, 18.17], [8.766, 9.415, 22.1], [1.766, 1.433, 21.912], [8.768, 6.686, 21.905], [8.764, 2.694, 23.486], [0.015, 9.098, 23.917], [8.848, 1.706, 19.729], [7.011, 3.844, 23.913], [5.261, 1.432, 21.906], [7.015, 1.405, 23.857], [8.755, 6.868, 19.87], [1.606, 6.86, 19.815], [5.264, 6.683, 21.908], [6.932, 0.234, 20.246], [5.262, 2.694, 23.487], [8.764, 4.163, 22.098], [8.77, 1.435, 21.904], [0.014, 5.28, 22.391], [1.767, 6.682, 21.908], [7.014, 0.028, 22.391], [3.575, 0.278, 19.875], [3.514, 3.847, 23.919], [6.765, 7.751, 16.015], [7.013, 5.28, 22.391], [3.514, 0.029, 22.397], [8.701, 5.542, 18.358], [1.159, 0.591, 14.915], [7.006, 8.07, 20.071], [3.53, 5.584, 20.27], [5.906, 0.596, 17.912], [1.767, 9.409, 22.1], [8.766, 7.947, 23.488], [1.459, 8.189, 18.077], [3.514, 6.655, 23.863], [0.015, 1.405, 23.863], [5.262, 4.161, 22.097], [3.32, 8.081, 19.86], [7.015, 9.096, 23.917], [5.28, 3.186, 18.218], [0.061, 2.811, 19.575], [6.69, 2.443, 15.547], [0.306, 3.066, 16.253], [1.292, 7.273, 15.827], [8.693, 4.495, 14.412], [5.769, 9.933, 14.791], [3.553, 0.355, 16.796], [3.832, 5.092, 16.586], [8.691, 2.89, 15.713], [6.012, 8.034, 13.965], [5.503, 4.215, 14.525], [5.334, 0.946, 15.905], [3.853, 2.356, 15.256], [3.4, 8.082, 16.523], [1.47, 0.33, 18.119], [4.942, 6.812, 16.641], [7.281, 6.55, 13.335], [4.828, 6.583, 14.613], [10.406, 5.803, 16.682], [2.162, 1.762, 16.17], [4.699, 8.326, 12.516], [2.134, 2.926, 17.978], [10.395, 8.139, 19.985], [5.122, 1.477, 12.454], [8.409, 6.604, 16.497], [1.792, 5.443, 18.385]]}, "structure_after_r2SCAN": {"cell_angstrom": [10.5, 10.5, 29.0], "elements": "O O O O O O O O O Si O O Si Si O Si Si Si O O O O O O O Si O O O O O Si O O O O O O O O O O Si Si Si O Si O O O Si O O O Si Si O O Si Si Si O Si O Si Si O O Si O Si Si O Hf O O Hf Hf Hf O O Hf Hf O O O O Hf O O O O Hf Hf Hf Hf Hf O O O O Hf Hf O O O Hf O Hf O O O Hf Hf O O Hf O O Hf O Hf O O O Hf Hf O O O O O O Hf O O O O O O O O O O La O O O O Zr Zr La Zr O O O Zr O O O Zr O O O O Zr O", "tags": "01101110110101000101001000100111001000011100110111111101000100000100111121112212122111121122111111222112222212221121222222121221111122122212111111111111111111111111111", "positions_angstrom": [[2.528, 2.356, 7.619], [2.704, 8.192, 10.602], [9.021, 10.085, 10.733], [9.384, 2.866, 5.346], [2.463, 2.241, 12.132], [0.469, 3.89, 11.575], [9.596, 9.859, 13.396], [5.701, 1.542, 8.004], [4.109, 2.045, 10.081], [1.518, 7.528, 9.774], [9.777, 0.232, 5.616], [1.271, 6.063, 10.436], [1.121, 2.605, 8.393], [9.179, 0.34, 12.154], [4.651, 5.591, 5.076], [5.046, 5.304, 8.231], [5.757, 1.38, 6.392], [9.162, 9.004, 9.535], [10.267, 6.33, 7.432], [7.777, 1.086, 12.494], [6.161, 8.542, 7.734], [0.676, 4.146, 8.236], [5.124, 8.423, 18.115], [8.3, 8.687, 6.064], [2.06, 7.514, 8.217], [2.782, 2.344, 6.0], [3.446, 10.42, 11.466], [6.246, 7.569, 5.291], [6.214, 5.723, 7.199], [9.438, 7.147, 14.624], [0.042, 8.201, 9.861], [10.45, 5.296, 10.991], [2.756, 3.814, 5.313], [6.211, 10.37, 5.917], [6.693, 2.122, 10.39], [10.495, 1.789, 7.552], [9.468, 9.701, 8.07], [2.093, 6.323, 5.907], [4.251, 1.66, 5.778], [5.28, 9.007, 10.125], [1.176, 2.03, 9.874], [7.788, 8.074, 9.599], [6.706, 8.83, 6.237], [8.045, 3.649, 5.933], [4.02, 8.942, 11.163], [6.785, 3.601, 12.702], [3.29, 5.213, 5.895], [6.74, 5.087, 16.386], [10.379, 1.427, 12.067], [5.268, 6.581, 9.276], [3.787, 1.472, 11.558], [5.47, 3.992, 9.038], [8.986, 1.044, 15.245], [9.765, 6.026, 12.242], [1.117, 7.121, 6.946], [6.656, 2.178, 12.023], [1.428, 1.684, 5.352], [7.371, 4.934, 5.104], [9.78, 4.975, 8.198], [0.995, 2.382, 11.438], [6.162, 5.963, 5.594], [6.855, 2.518, 5.956], [9.676, 9.382, 6.5], [8.59, 4.231, 7.373], [10.389, 1.69, 5.92], [6.163, 7.982, 9.227], [3.717, 4.89, 7.425], [0.492, 8.458, 6.254], [10.08, 10.411, 14.886], [9.378, 5.178, 9.756], [5.499, 2.417, 9.34], [8.773, 6.154, 13.51], [3.382, 9.004, 23.752], [3.478, 4.31, 18.388], [-0.097, 0.235, 20.063], [5.176, 5.728, 18.329], [1.633, 2.604, 23.322], [1.634, 7.852, 23.32], [0.103, 4.127, 17.811], [6.885, 6.563, 23.689], [3.419, 2.737, 19.877], [3.382, 5.188, 22.222], [5.133, 7.852, 23.321], [10.264, 9.294, 16.067], [8.489, 3.071, 17.595], [6.989, 2.69, 19.746], [6.902, 5.419, 20.128], [-0.114, -0.061, 22.221], [8.547, 8.081, 17.893], [10.355, 5.506, 20.084], [-0.119, 3.754, 23.746], [5.132, 9.319, 21.932], [1.713, 1.585, 19.565], [5.171, 1.602, 19.517], [5.032, 7.069, 19.787], [10.265, 9.47, 18.287], [6.842, 4.267, 18.394], [8.609, 0.201, 18.163], [-0.116, 6.565, 23.688], [3.384, 1.314, 23.694], [1.634, 4.068, 21.93], [6.941, 9.427, 18.444], [3.138, 9.288, 18.01], [8.635, 9.323, 21.928], [1.635, 1.341, 21.74], [8.636, 6.594, 21.734], [8.633, 2.602, 23.315], [-0.116, 9.006, 23.746], [8.718, 1.625, 19.582], [6.88, 3.752, 23.742], [5.13, 1.34, 21.734], [6.884, 1.313, 23.685], [8.641, 6.81, 19.694], [1.491, 6.807, 19.649], [5.133, 6.591, 21.737], [6.814, 0.15, 20.085], [5.131, 2.602, 23.316], [8.632, 4.071, 21.927], [8.639, 1.343, 21.732], [-0.118, 5.188, 22.22], [1.636, 6.59, 21.737], [6.883, -0.064, 22.22], [3.451, 0.203, 19.716], [3.383, 3.755, 23.748], [6.691, 7.718, 15.905], [6.882, 5.188, 22.22], [3.383, -0.063, 22.226], [8.517, 5.498, 18.188], [1.054, 0.593, 14.768], [6.9, 7.997, 19.909], [3.4, 5.502, 20.113], [5.793, 0.514, 17.772], [1.636, 9.316, 21.928], [8.634, 7.855, 23.317], [1.378, 8.167, 17.936], [3.383, 6.563, 23.692], [-0.117, 1.313, 23.692], [5.131, 4.069, 21.926], [3.213, 8.005, 19.716], [6.884, 9.004, 23.745], [5.139, 3.096, 18.048], [-0.08, 2.735, 19.421], [6.581, 2.434, 15.424], [0.183, 3.054, 16.09], [1.191, 7.225, 15.707], [8.563, 4.814, 14.469], [5.729, 9.947, 14.665], [3.452, 0.278, 16.641], [3.713, 5.026, 16.393], [8.569, 2.925, 15.551], [5.984, 8.064, 13.878], [5.256, 4.106, 14.405], [5.238, 0.923, 15.795], [3.728, 2.302, 15.157], [3.327, 8.004, 16.349], [1.353, 0.318, 17.946], [4.871, 6.718, 16.482], [7.392, 6.874, 13.079], [4.89, 6.48, 14.462], [10.285, 5.741, 16.57], [2.034, 1.696, 16.072], [4.579, 8.278, 12.494], [1.985, 2.897, 17.846], [10.288, 8.061, 19.817], [5.106, 1.71, 12.489], [8.295, 6.468, 16.312], [1.699, 5.417, 18.199]]}, "run_times": ["melt and quench of 2 cells with the learned potential PET-MAD, 64 runs (167 atoms): 2,457 to 5,868 s each on 4 vCPUs (AMD EPYC, Intel Xeon).", "r²SCAN relaxation, 128 runs (167 atoms): 83 to 925 s each on 16 vCPUs (AMD EPYC, Intel Xeon).", "HSE06 single point, 4 runs (167 atoms): 431 to 597 s each on 16 vCPUs (AMD EPYC)."]}